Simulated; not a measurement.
{"material": "amorphous B₈₀H₂₀ at 1.748 g/cm³", "family": "covalent amorphous films", "design": {"base": "B", "second": "H", "second_percent": 20, "third": null, "third_percent": 0, "fourth": null, "fourth_percent": 0, "packing": 79}, "nominal_atomic_percent": {"B": 80.0, "H": 20.0}, "method": "Learned potentials (NEPs) cooled 6 melts of about 115 atoms (starting temperature 2100 to 2300 K) at 4.7 to 20 K/ps, at the design's density. Of several coolings of each, the amorphous one of lowest energy was annealed by the learned potential PET-MAD. The amorphous ones were 6 from NEP89. r²SCAN+rVV10 then relaxed each glass's atoms at 0 K. Springs hindered gas molecules from forming while it was hot, and where there is Si they also hinder any O from bonding to C or H. The density is an input. So fast a quench leaves far more dangling bonds than a real film has, and the composition may really crystallise or unmix. VASP then calculated the cells in r²SCAN+rVV10 at one k-point, without spin. A cell counts as relaxed if no force is over 0.15 eV/Å. A learned potential proposes how the ions follow a strain or a field, and directions in which it slides are pinned. That can leave one cell's modulus a fifth too high. The moduli are Voigt's averages, an upper bound. Neighbours are counted within 0.4 Å of the sum of their covalent radii but not across four-membered rings, and their means are over the atoms other than hydrogen. The mean bond length averages each kind of bond's median, and leaves out bonds to hydrogen. The formation energy is from the elements' crystals and molecules, whose runs had their own cutoff and k-meshes, with no correction. The electrons' responses are plain r²SCAN's. The spectrum is of independent electrons on a finer mesh, with the empty bands raised by HSE06's shift. The index is at 633 nm, from ε∞ in a finite field, with that spectrum's dispersion. A defect's absorption can pull a cell's index below √ε∞.", "check_against_measurements": {"summary": "Against measurements on deposited films, at their measured densities, this method's mean error, and its root-mean-square error in a change, were: Young's modulus 15% high and 31% (9 cases, and 4 with no value); index 31% high and 76% (10 cases, and 7 with no value); dielectric constant κ 4% low and 23% (13 cases, and 1 with no value). Over amorphous materials of all sorts, they were 1% high and 2% for 50 bond lengths, and 1% high and 13% for 53 coordination numbers. The index did no better than predicting no change. No formation energy or thermal conductivity was compared.", "properties": {"Young's modulus": {"bar": "missed, with an error in a change of 31%, against a bar of 22% and 143% for predicting no change", "least_change_taken_as_resolved": "37%"}, "dielectric constant κ": {"bar": "missed, with an error in a change of 23%, against a bar of 15% and 40% for predicting no change", "least_change_taken_as_resolved": "27%"}, "mean bond length": {"bar": "missed, with an error in a change of 2.7% among films, against a bar of 2% and 22% for predicting no change", "least_change_taken_as_resolved": "4%"}, "mean coordination number": {"bar": "missed, with an error in a change of 13% (15% among films), against a bar of 10% and 69% for predicting no change", "least_change_taken_as_resolved": "17%"}}, "failed": {"refractive index": "an error in a change of 76%, against a bar of 3.5% and 18% for predicting no change"}}, "caution": "Some of these results are doubtful; see the notes after them.", "density_g_per_cm3": {"mean": 1.748, "standard_error": 0.0, "cells": 6}, "youngs_modulus_gpa": {"mean": 159.865, "standard_error": 6.949, "cells": 6}, "mean_coordination": {"mean": 6.002, "standard_error": 0.04, "cells": 6}, "mean_bond_length_angstrom": {"mean": 1.79, "standard_error": 0.002, "cells": 6}, "formation_energy_ev_per_atom": {"mean": 0.149, "standard_error": 0.015, "cells": 6}, "pressure_gpa": {"mean": -2.032, "standard_error": 0.806, "cells": 6}, "reuss_lower_bound_on_youngs_modulus_gpa": 128.224, "neighbours": {"B": {"B": {"number": 5.721, "median_distance_angstrom": 1.79}, "H": {"number": 0.281, "median_distance_angstrom": 1.19}}, "H": {"B": {"number": 1.123, "median_distance_angstrom": 1.19}}}, "notes_on_the_results": {"known_limit": "A later test found that the cells of amorphous B₈₀H₂₀ at 1.748 g/cm³ (a packing of 79) have partly unmixed. On average, B is 95% of the atoms in a cell's richer half and 61% in the other, where a random mix would give about 86% and 74%. The means over the cells may therefore depend on their size, and needn't be a uniform film's. ", "remarks": ["Cell 1 gave no response to a field. Its ε∞ was very uneven or far too large, as a level in the gap can make it, and is left out.", "Cell 2 gave no response to a field. Its ε∞ was very uneven or far too large, as a level in the gap can make it, and is left out.", "Cell 3 gave no response to a field. Its ε∞ was very uneven or far too large, as a level in the gap can make it, and is left out.", "Cell 4 gave no response to a field. Its gap in r²SCAN is under 0.25 eV, which is too narrow for a finite field.", "HSE06's highest filled and lowest empty levels at Γ, which may be a defect's, lie 0.93, 0.74, 1.18, 0.81 eV apart in the cells. It puts the six levels on each side of the gap 0.55 eV further apart, on average, than r²SCAN does."]}, "run_times": ["melt and quenches on learned NEPs in LAMMPS, and an anneal on PET-MAD-S 1.6, 6 runs (114 to 116 atoms): 6,352 to 8,130 s each on 4 vCPUs (AMD EPYC).", "r²SCAN+rVV10 relaxation in VASP, 6 runs (114 to 116 atoms): 418 to 816 s each on 16 vCPUs (AMD EPYC, Intel Xeon).", "r²SCAN response to a field in VASP, 3 runs (114 to 116 atoms): 447 to 740 s each on 16 vCPUs (AMD EPYC, Intel Xeon).", "r²SCAN+rVV10 force constants in VASP, 3 runs (114 to 116 atoms): 495 to 791 s each on 16 vCPUs (AMD EPYC).", "r²SCAN+rVV10 elastic constants in VASP, 6 runs (114 to 116 atoms): 442 to 1,382 s each on 16 vCPUs (AMD EPYC, Intel Xeon).", "HSE06 levels in VASP, 4 runs (114 to 116 atoms): 47 to 58 s each on 16 vCPUs (AMD EPYC, Intel Xeon).", "r²SCAN optical spectrum in VASP, 4 runs (114 to 116 atoms): 200 to 359 s each on 16 vCPUs (AMD EPYC, Intel Xeon).", "r²SCAN response to a field in VASP, with no result: 58 s on 16 vCPUs (Intel Xeon)."]}